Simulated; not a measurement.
{"formula": "MgPtSe2", "space_group": "Immm", "property": "electric field gradients and quadrupole couplings", "method": {"name": "r²SCAN+rVV10", "program": "dft", "known_error": "In our tests on 74 crystals, 83 quadrupole couplings of various elements lay typically 10% from the measured ones, and within 25% four times in five, though small ones can be far off."}, "notes": ["The gradients are for atoms at rest. Vzz is the tensor's principal value of largest size. A coupling is the size of eQVzz/h, for the isotope's tabulated quadrupole moment Q (Stone, IAEA, INDC(NDS)-0833, 2021).", "Spin–orbit coupling is left out, which can move the gradients at and beside Pt. In our tests it moved some heavy elements' by next to nothing, and Bi's in Bi₂Se₃ by over half."], "caution": "Some of these results are doubtful; see the notes after them.", "structure": {"cell": {"a": 3.737, "b": 4.222, "c": 11.44}, "sites": [["Mg", "2a", 0, 0, 0], ["Pt", "2c", 0.5, 0.5, 0], ["Se", "4j", 0.5, 0, 0.3541]], "relaxed_in": "r²SCAN+rVV10", "starting_structure": "a calculated one from the Alexandria database"}, "values": {"sites": {"Mg": {"Vzz_1e21_V_per_m2": -1.69, "asymmetry": 0.44, "Vzz_axis": "along b", "isotope": "25Mg", "quadrupole_coupling_size_MHz": 8.13, "highest_NQR_line_MHz": 2.36}, "Pt": {"Vzz_1e21_V_per_m2": null}, "Se": {"Vzz_1e21_V_per_m2": -21.4, "asymmetry": 0.53}}}, "ground_state": {"method": "r²SCAN+rVV10", "program": "dft", "energy_above_hull_meV_per_atom": 168, "magnetic_order": "none"}, "notes_on_the_results": {"notes": ["In 10²¹ V/m², Vzz comes out as +22.1 (asymmetry 0.36) at Pt. That isn't given as a value, since it's what is left of large parts that cancel, on which our codes have disagreed.", "At Se, a coarser mesh of k-points may change the gradient by up to a quarter, or by 0.04 × 10²¹ V/m² where it is small.", "The remaining notes are on the crystal's structure and ground state.", "The ground state's bands, in r²SCAN+rVV10, touch or overlap only slightly, and that functional can close a real gap."]}, "run_times": {"this_property": ["r²SCAN+rVV10 single point with electric field gradients, 2 runs (4 atoms): 15 s (4,500 k-points) and 30 s (11,979 k-points) on 16 vCPUs (AMD EPYC)."]}}